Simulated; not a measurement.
{"formula": "Lu3TaO7", "space_group": "C222_1", "property": "relaxed structure and formation energy", "method": {"name": "r²SCAN", "program": "dft", "known_error": "On oxides and halides in our tests, it missed measured formation enthalpies by 0.07 eV per atom and volumes by 1% on average. Its competing phases and elements may have used any of our builds. Put on one zero, their energies agreed within 0.13 meV per atom in nine of ten, but about one magnetic run in fifty ended in another state."}, "notes": ["A learned potential took the relaxation's first steps, and DFT finished it. No distortion of lower symmetry was looked for, except any that an order of spins or orbitals brings, so the crystal may be unstable against one.", "The values with spin–orbit coupling rest on a further run, with no atom moved. All the others leave it out.", "The hull is built from a list of measured and predicted phases of these elements, in the same method. Most of those were relaxed by a learned potential and then loosely by DFT, which in a few left the potential's cell as it was.", "In our tests the cohesive energies of 22 transition metals missed by 0.4 eV per atom on average, and a compound carries its elements' errors in proportion.", "A label such as Lu1 counts that element's sites, in the structure's order.", "The formation energy is relative to hcp Lu (ferromagnetic in r²SCAN, unlike the real metal; the moments lower that metal by about 25 meV per Lu atom), bcc Ta and O₂ molecules.", "The relaxed crystal is itself among the listed phases, one from the Materials Project.", "In a wide-gap oxide of Ti, V, Nb, Ta, Mo or W, the gap in r²SCAN is typically 0 to 15% below the measured edge of absorption, by our tests.", "With spin–orbit coupling a gap in r²SCAN is usually too narrow, so it needn't be nearer the real one than the gap without."], "structure": {"cell": {"a": 7.437, "b": 10.325, "c": 7.306}, "sites": [["Lu", "4a", 0.0393, 0, 0], ["Lu", "8c", 0.2321, 0.2675, 0.7595], ["Ta", "4a", 0.5028, 0, 0], ["O", "4b", 0, 0.1291, 0.25], ["O", "4b", 0, 0.5727, 0.25], ["O", "4b", 0, 0.8596, 0.25], ["O", "8c", 0.1794, 0.3698, 0.0477], ["O", "8c", 0.2075, 0.3763, 0.475]], "relaxed_in": "r²SCAN", "before_relaxation": {"source": "a calculated one from the Materials Project", "space_group": "C222_1", "cell": {"a": 7.376, "b": 10.342, "c": 7.355}, "sites": [["Lu", "4a", 0.0265, 0, 0], ["Lu", "8c", 0.232, 0.2662, 0.7529], ["Ta", "4a", 0.5031, 0, 0], ["O", "4b", 0, 0.1293, 0.25], ["O", "4b", 0, 0.5737, 0.25], ["O", "4b", 0, 0.8603, 0.25], ["O", "8c", 0.1903, 0.3711, 0.0396], ["O", "8c", 0.2061, 0.3758, 0.4693]]}}, "values": {"formation_energy_eV_per_atom": -3.663, "energy_above_hull_meV_per_atom": 14, "cohesive_energy_eV_per_atom": 7.37, "band_gap_eV": 3.82, "gap_is_direct": false, "least_direct_gap_eV": 3.95, "density_g_per_cm3": 9.68, "volume_Å3_per_atom": 12.75, "magnetic_order": "none", "formation_energy_with_spin_orbit_eV_per_atom": -3.658, "band_gap_with_spin_orbit_eV": 3.69, "least_direct_gap_with_spin_orbit_eV": 3.8, "dimensions_of_bonding": 3, "is_polar": false, "nearest_neighbours_Å": {"Ta–O": 1.91, "Lu–O": 2.17}, "neighbours": {"Lu1": "8 O (4 at 2.28, 2 at 2.35 and 2 at 3.02 Å) [distorted LuO₈ cube]", "Lu2": "7 O at 2.17 to 2.39 Å", "Ta": "6 O (2 at 1.91, 2 at 1.97 and 2 at 2.03 Å) [TaO₆ octahedron, angles 79 to 99°]", "O1 and O3": "4 Lu at 2.17 to 2.35 Å", "O2": "2 Ta at 1.97 Å (135° apart) and 2 Lu at 2.39 Å", "O4": "1 Ta at 1.91 Å and 3 Lu (1 at 2.20, 1 at 2.39 and 1 at 3.02 Å)", "O5": "1 Ta at 2.03 Å and 3 Lu (1 at 2.21, 1 at 2.28 and 1 at 2.37 Å)"}, "shortest_distances_of_other_pairs_Å": {"Lu–Ta": 3.43, "Lu–Lu": 3.45, "Ta–Ta": 3.65}, "lowest_mixture_of_other_formulas": [{"formula": "LuTaO4", "space_group": "P2/c", "share_of_atoms": 0.545, "formation_energy_eV_per_atom": -3.525, "structure_is_from": "the Materials Project"}, {"formula": "Lu2O3", "space_group": "Ia-3", "share_of_atoms": 0.455, "formation_energy_eV_per_atom": -3.86, "structure_is_from": "the Materials Project"}], "energy_above_that_mixture_meV_per_atom": 14}, "notes_on_the_results": {"notes": ["Through its 8 O, Lu1 shares edges with 10 Lu and 2 Ta. Through its 7 O, Lu2 shares edges with 7 Lu and 2 Ta, and corners with 1 Lu and 2 Ta. Through its 6 O, Ta shares edges with 6 Lu, and corners with 4 Lu and 2 Ta (Ta–O–Ta 135°).", "Another structure of this formula, one built by analogy with a form of Er₃TaO₇, in space group P-1, lies 6 meV per atom below the crystal. That structure has a formation energy of −3.669 eV per atom and 12.7 Å³ per atom, and is listed with 22 atoms in its primitive cell. On its own mesh of k-points, that structure's gap is 3.8 eV in r²SCAN.", "No moments survive from a start with parallel spins.", "The band gap is indirect, from the zone-boundary point k = (0, 1, 0) to Γ. The least direct gap lies at the zone-boundary point k = (0, 1, 0). Here k is in the reciprocal axes of the conventional cell."]}, "run_times": {"relaxation_and_ground_state": ["The learned potential PET-MAD, first guess at the structure, which DFT may not use (22 atoms): 15 s on 4 vCPUs (AMD EPYC).", "r²SCAN single point (22 atoms, 36 k-points, spin-polarised): 3 s on one H100 GPU.", "r²SCAN single point (22 atoms, 144 k-points): 17 s on 16 vCPUs (Intel Xeon).", "r²SCAN single point (22 atoms, 3×3×3 k-mesh): 11 s on 4 vCPUs (AMD EPYC 9R45).", "r²SCAN relaxation (22 atoms, 36 k-points, 6 steps): 28 s on 4 vCPUs (Intel Xeon 6975P-C).", "r²SCAN single point with band energies, 2 runs (22 atoms, 36 k-points): 28 s (bands at 8 k-points) and 35 s (bands at 53 k-points) on 4 vCPUs (Intel Xeon 6975P-C).", "r²SCAN+SOC single point with band energies (22 atoms, 3×3×3 k-mesh, bands at 12 k-points): 72 s on 4 vCPUs (Intel Xeon 6975P-C).", "r²SCAN+SOC single point with band energies (22 atoms, 3×3×3 k-mesh, with a search for the band edges over many further k-points): 50 s on 16 vCPUs (Intel Xeon).", "Together these used 30 vCPU-minutes and 3 s of an H100."]}}